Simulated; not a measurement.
{"formula": "C17H18O3S", "space_group": "P-1", "property": "Bader charges", "method": {"name": "r²SCAN+rVV10, with Bader's analysis of the density", "program": "our DFT code", "known_error": "In our tests on over 100 crystals, our DFT code's and VASP's mean charges of an element differed by 0.01 e in the median, and by about 0.3 e at most, in perchlorates, where our DFT code's match a calculation with all the electrons."}, "notes": ["Sites are numbered by element in the order of the structure's list, and are given only where an element's atoms differ by 0.05 e or more.", "A Bader charge is not an oxidation state: in a salt it's usually smaller, and in an alloy it also counts how the atoms share the space.", "Our own script averages the atoms' charges, and gives any maximum of the density on a bond between two like atoms of a non-metal or metalloid to those atoms.", "The remaining notes are on the crystal's structure and ground state.", "In a crystal of molecules, the gap in r²SCAN+rVV10 was typically 35 to 45% narrower than by G₀W₀ in our tests."], "structure": {"cell": {"a": 9.588, "b": 9.707, "c": 9.861, "alpha": 110.57, "beta": 105.67, "gamma": 112.33}, "sites": [["C", "2i", 0.0144, 0.2279, 0.1166], ["C", "2i", 0.0961, 0.8854, 0.7323], ["C", "2i", 0.1141, 0.4144, 0.8511], ["C", "2i", 0.121, 0.0037, 0.6779], ["C", "2i", 0.1513, 0.7706, 0.6878], ["C", "2i", 0.1933, 0.5251, 0.0197], ["C", "2i", 0.2041, 0.0095, 0.5831], ["C", "2i", 0.2068, 0.4297, 0.7644], ["C", "2i", 0.236, 0.7783, 0.5929], ["C", "2i", 0.2627, 0.8975, 0.5408], ["C", "2i", 0.3086, 0.6644, 0.5583], ["C", "2i", 0.3657, 0.6521, 0.1036], ["C", "2i", 0.3609, 0.1166, 0.2739], ["C", "2i", 0.3785, 0.5589, 0.8498], ["C", "2i", 0.4219, 0.0797, 0.1489], ["C", "2i", 0.4592, 0.6687, 0.0185], ["C", "2i", 0.4804, 0.7414, 0.7034], ["H", "2i", -0.0202, 0.3148, 0.7857], ["H", "2i", 0.0714, 0.1952, 0.0382], ["H", "2i", 0.1025, 0.7821, 0.9538], ["H", "2i", 0.1043, 0.3591, 0.2216], ["H", "2i", 0.0766, 0.0912, 0.7137], ["H", "2i", 0.1224, 0.5118, 0.0878], ["H", "2i", 0.1331, 0.6778, 0.7286], ["H", "2i", 0.1474, 0.3418, 0.6335], ["H", "2i", 0.2261, 0.1044, 0.5444], ["H", "2i", 0.2197, 0.539, 0.5397], ["H", "2i", 0.247, 0.1229, 0.244], ["H", "2i", 0.3284, 0.9007, 0.4672], ["H", "2i", 0.3495, 0.0618, 0.0321], ["H", "2i", 0.3839, 0.0711, 0.3586], ["H", "2i", 0.4202, 0.6184, 0.4227], ["H", "2i", 0.4274, 0.7355, 0.2354], ["H", "2i", 0.4053, 0.2362, 0.9163], ["H", "2i", 0.4825, 0.0053, 0.1434], ["O", "2i", 0.0218, 0.896, 0.8316], ["O", "2i", 0.3263, 0.639, 0.4153], ["O", "2i", 0.4163, 0.4185, 0.5896], ["S", "2i", 0.492, 0.4135, 0.2507]], "relaxed_in": "r²SCAN+rVV10", "starting_structure": "a measured one from the Crystallography Open Database"}, "values": {"mean_charges_e": {"C": 0.04, "H": 0.1, "O": -1.22, "S": 1.32}, "charges_of_unlike_sites_e": {"C1": 0.42, "C2": 0.5, "C3": -0.04, "C4": -0.04, "C5": -0.05, "C6": -0.04, "C7": -0.04, "C8": -0.03, "C9": -0.02, "C10": -0.05, "C11": 0.59, "C12": -0.03, "C13": -0.06, "C14": -0.21, "C15": -0.07, "C16": -0.03, "C17": -0.2, "H1": 0.06, "H2": 0.06, "H3": 0.03, "H4": 0.08, "H5": 0.06, "H6": 0.07, "H7": 0.06, "H8": 0.09, "H9": 0.07, "H10": 0.03, "H11": 0.1, "H12": 0.05, "H13": 0.06, "H14": 0.06, "H15": 0.62, "H16": 0.08, "H17": 0.08, "H18": 0.07, "O1": -1.16, "O2": -1.18, "O3": -1.33}, "mean_basin_volumes_Å3": {"C": 10.2, "H": 6.2, "O": 15.9, "S": 16.2}}, "ground_state": {"method": "r²SCAN+rVV10", "program": "our DFT code", "energy_above_hull_meV_per_atom": 217, "magnetic_order": "none"}, "notes_on_the_results": {"notes": ["The remaining notes are on the crystal's structure and ground state.", "Its volume ends 6% smaller than in the measured structure from which it began. The calculation leaves out thermal and zero-point expansion."]}, "run_times": {"this_property": ["Our DFT code, r²SCAN+rVV10 single point with Bader charges (78 atoms, 4×4×4 k-mesh): 53 s on 16 vCPUs (AMD EPYC)."]}}